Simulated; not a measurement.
{"material": "amorphous Zr₅₇Mg₄₃ oxide", "nominal_atomic_percent": {"Mg": 16.73, "O": 61.09, "Zr": 22.18}, "how_its_cells_were_made": "The learned potential PET-MAD-S 1.6 cooled 6 melts of about 99 atoms (starting temperature 3500 to 3900 K) at 80 to 740 K/ps, with its pressure corrected to DFT's, to 45% of their starting temperature, and then to 300 K in a few ps. VASP, in r²SCAN+rVV10 without spin, then relaxed each glass's atoms and volume at 0 K. Springs kept the hot anions from pairing. So fast a quench leaves more disorder than a real glass has, and the composition may really crystallise or unmix.", "cells": 6, "density": {"method": "The volume that VASP's r²SCAN+rVV10 gave after the learned potential's quench.", "known_error": "It was 4% from the measured density (root mean square) in 45 oxide glasses and dense films.", "g_per_cm3": 4.59}, "thermal_conductivity": {"method": "Calculated by the harmonic theory of Allen and Feldman, in r²SCAN+rVV10 without spin, by our plane-wave PAW DFT code. That relaxed each cell's atoms again at its volume, to 0.003 eV/Å, and found its force constants by perturbation theory, at 500 eV and Γ. They were interpolated to 4×4×4 wavevectors, with the long-ranged forces of the Born charges. A mode's diffusivity sums its couplings to the others by the heat flux, and we gave that sum's delta function a Gaussian's standard deviation of 1.2 meV, which is four spacings of the lower half of the modes. The modes have Bose–Einstein statistics, and the structure is frozen at every temperature. Anharmonicity, the long free paths of sound waves, any electrons' heat and a film's interfaces are left out.", "known_error": "It usually reads low, and it failed its check on films. For about 55 bulk oxide glasses at room temperature, it gave a median 0.8 of the measured value, and 0.65 to 1.1 for eight in ten. About a quarter of those were measured as diffusivities, which we multiplied by our own heat capacities. For 19 oxide and nitride films the median was 0.8 too, but that range was 0.5 to 1.6, and it predicted the changes between one laboratory's films no better than assuming none. In–Zn and In–Ga–Zn oxides read 0.45 to 0.75, and no oxide of Hf or Zr could be checked. Other temperatures are nearly unchecked, and the cold values can be much lower still, as Si₃N₄'s was at 100 K.", "numerical_tests": "In tests on three to fourteen oxide cells each, other k-points, a higher cutoff or HSE06 moved the value at 300 K by under 2%. Twice the atoms moved Al₂O₃'s by 2%, and SiO₂'s by −1 ± 8%. VASP's force constants, with our own sum, agreed within 3% in two cells.", "cautions": ["Some of these results are doubtful; see the notes after them."], "at_300_k_w_per_m_k": 1.06, "its_standard_error_over_the_cells": 0.01, "by_cell_at_300_k_w_per_m_k": {"1": 1.05, "2": 1.08, "3": 1.09, "4": 1.06, "5": 1.08, "6": 0.999}, "thermal_diffusivity_at_300_k_mm2_per_s": 0.419, "by_temperature_w_per_m_k": {"100 K": 0.488, "150 K": 0.713, "200 K": 0.874, "250 K": 0.984, "300 K": 1.06, "400 K": 1.15, "500 K": 1.2, "600 K": 1.23}, "notes_on_the_results": {"cautions": ["In cell 3, the Bragg reflections are near or over our limit for a glass, so there may be some crystalline order.", "In cell 1, some interpolated modes away from Γ are imaginary, and are left out."]}}, "minimum_thermal_conductivity": {"method": "Cahill and Pohl's formula, for comparison, with the speeds of sound from Voigt's averages of VASP's r²SCAN+rVV10 elastic constants. For those a learned potential proposed how the ions follow a strain.", "known_error": "For about 75 oxides and nitrides, the value at 300 K was a median 1.0 times the measured one, and 0.7 to 1.6 for eight in ten. Such cells' Young's moduli average about a fifth under the measured ones, so the speeds are probably a tenth low.", "longitudinal_and_transverse_speeds_km_per_s": [6.17, 3.27], "at_300_k_w_per_m_k": 1.1, "at_high_temperature_w_per_m_k": 1.3}, "thermodynamics": {"method": "Our harmonic sums over the same r²SCAN+rVV10 modes of our DFT code, at constant volume.", "known_error": "They weren't checked against measurements. They leave out anharmonicity, expansion, the glass transition and the configurational entropy.", "heat_capacity_j_per_g_k": {"100 K": 0.198, "150 K": 0.325, "200 K": 0.425, "250 K": 0.499, "300 K": 0.552, "400 K": 0.618, "500 K": 0.654, "600 K": 0.676}, "vibrational_entropy_at_300_k_j_per_k_and_mole_of_atoms": 18.0, "zero_point_energy_mev_per_atom": 69.5}, "vibrations": {"method": "Our sums over the same harmonic r²SCAN+rVV10 modes and Allen–Feldman diffusivities of our DFT code, with the cells pooled. A participation ratio is 1 where all atoms share a mode's energy equally.", "known_error": "They weren't checked against measurements. In four cells of various glasses, VASP's wavenumbers agreed within about 5 cm⁻¹ (root mean square). So small a cell describes the lowest band poorly, and overstates a localised mode's participation ratio.", "columns": ["per cent of the modes", "their mean diffusivity in mm²/s", "per cent of the conductivity at 300 K", "their mean participation ratio at Γ", "per cent of the infrared intensity at Γ, by the Born charges of every cell"], "by_wavenumber_per_cm": {"0 to 50": [0.9, 1.467, 4.2, 0.17, 0.1], "50 to 100": [4.3, 0.744, 10.0, 0.29, 0.6], "100 to 150": [7.6, 0.548, 12.8, 0.32, 1.5], "150 to 200": [8.7, 0.485, 12.6, 0.38, 3.3], "200 to 250": [8.8, 0.46, 11.7, 0.43, 6.2], "250 to 300": [8.6, 0.417, 9.8, 0.45, 9.0], "300 to 350": [8.7, 0.384, 8.7, 0.44, 12.6], "350 to 400": [9.0, 0.362, 7.9, 0.44, 15.8], "400 to 450": [8.9, 0.33, 6.7, 0.42, 14.4], "450 to 500": [8.2, 0.298, 5.1, 0.4, 12.7], "500 to 550": [7.0, 0.273, 3.7, 0.36, 9.6], "550 to 600": [5.7, 0.238, 2.4, 0.3, 5.5], "600 to 650": [4.4, 0.246, 1.7, 0.27, 3.8], "650 to 700": [3.4, 0.221, 1.1, 0.26, 1.9], "700 to 750": [3.2, 0.252, 1.0, 0.2, 1.6], "750 to 800": [2.1, 0.198, 0.5, 0.13, 0.8], "800 to 850": [0.4, 0.08, 0.0, 0.04, 0.4], "850 to 900": [0.1, 0.043, 0.0, 0.02, 0.1]}}, "dielectric_response": {"method": "Perturbation theory in r²SCAN+rVV10 by our DFT code, on a shifted 2×2×2 mesh, with the ions' part from the harmonic modes at Γ. One soft mode can dominate that part in a cell, so these are medians over every cell.", "known_error": "These weren't themselves checked against measurements. In 356 oxide cells both constants were a median 2% above those of a method in VASP, whose static constant erred by about 25% against measured oxides. That one was 1.6 to 1.8 times too high for five of nine films with much La or Zr, and only 0.4 to 0.6 of the four highest measured constants, those of Nb₂O₅, SrTa₂O₆, LaLuO₃ and a bismuth borate.", "electronic_dielectric_constant": 3.99, "static_dielectric_constant": 19.1, "mean_born_charges_e": {"Mg": 2.11, "O": -2.35, "Zr": 4.88}}, "notes_on_the_results": {"remarks": ["3 of the 6 melts showed Bragg peaks at first, and ended amorphous only when cooled again, faster."]}, "run_times": ["r²SCAN+rVV10 relaxation, perturbation theory with a field and Allen–Feldman sums in our DFT code, 6 runs (98 to 100 atoms): 355 to 562 s each on 16 vCPUs (AMD EPYC)."]}